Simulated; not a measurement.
{"formula": "HfPdSi", "space_group": "Pnma", "property": "Seebeck coefficient against doping and temperature", "of": {"carriers": "electrons"}, "method": {"name": "Boltzmann equation at a constant relaxation time, on r²SCAN's bands with spin–orbit coupling", "program": "The DFT code and BoltzTraP2 26.3.1", "known_error": "In our tests on six undoped semimetals at 300 K, it had the wrong sign in four, and missed the measured coefficients by 9 to 177 μV/K. In later tests with the DFT code on ScAs and WSi₂, whose bands overlap by over 1 eV, it had the right signs, and missed their small coefficients by up to 7 μV/K. Our only test on a doped crystal whose bands overlap by over 0.1 eV in r²SCAN was Cu₃SbSe₄, which is really a semiconductor, and there it missed measured coefficients by up to 340 μV/K."}, "notes": ["BoltzTraP2 interpolated the bands from 692 k-points that symmetry leaves distinct, and misses further points near the edges by about 2 meV.", "Each mass is that of one parabolic band with as many electrons and the same conductivity or Seebeck coefficient. Those are of the electrons alone, and count the undoped crystal's own among them.", "The values without an axis are for grains of all orientations side by side.", "While one sign of carrier conducts, the coefficient depends on how the relaxation time changes with energy, and not on its length. The second set of values has scattering in proportion to the density of states, which in doped crystals missed measurements by more, nearly always falling short, and sometimes had the wrong sign. Among undoped semimetals it had the measured sign in CoSi, NbP, NbAs, TaAs and ScAs, but on r²SCAN's bands not in Fe₂VAl.", "Doping only moves the Fermi level in the static crystal's bands, which is crude at 10²¹ per cm³. Phonon drag and polarons are left out, and whether the crystal can be so doped or so heated isn't calculated."], "caution": "Some of these results are doubtful; see the notes after them.", "structure": {"cell": {"a": 6.572, "b": 3.869, "c": 7.563}, "sites": [["Hf", "4c", 0.0274, 0.25, 0.1792], ["Pd", "4c", 0.1425, 0.25, 0.5621], ["Si", "4c", 0.2587, 0.25, 0.876]], "relaxed_in": "r²SCAN", "starting_structure": "a measured one from the Crystallography Open Database"}, "values": {"net_doping_per_cm3": [1e+18, 1e+19, 1e+20, 1e+21], "seebeck_coefficient_microvolt_per_K": {"300 K": [-1, -3, -19, -38], "600 K": [-4, -6, -22, -70], "900 K": [-13, -15, -26, -82]}, "seebeck_coefficient_with_scattering_by_density_of_states_microvolt_per_K": {"300 K": [-18, -17, -15, 37], "600 K": [-28, -28, -24, 27], "900 K": [-26, -26, -22, 14]}, "seebeck_coefficient_by_axis_microvolt_per_K": {"a": {"300 K": [28, 27, 16, -56], "600 K": [46, 44, 29, -87], "900 K": [33, 32, 21, -80]}, "b": {"300 K": [-19, -20, -27, -27], "600 K": [-29, -30, -39, -51], "900 K": [-28, -29, -36, -62]}, "c": {"300 K": [-6, -10, -45, -42], "600 K": [-16, -19, -44, -87], "900 K": [-39, -40, -54, -110]}}, "conductivity_over_relaxation_time_1e18_per_ohm_m_s": {"300 K": [20, 20, 22, 52], "600 K": [25, 25, 26, 49], "900 K": [32, 32, 33, 47]}, "conductivity_over_relaxation_time_by_axis_1e18_per_ohm_m_s": {"a": {"300 K": [19, 19, 18, 32], "600 K": [22, 22, 21, 31], "900 K": [28, 28, 27, 33]}, "b": {"300 K": [29, 30, 33, 72], "600 K": [35, 35, 37, 66], "900 K": [42, 42, 43, 61]}, "c": {"300 K": [12, 12, 14, 51], "600 K": [19, 19, 20, 49], "900 K": [27, 27, 28, 48]}}, "undoped_seebeck_coefficient_microvolt_per_K": {"300 K": -1, "600 K": -4, "900 K": -13}, "undoped_seebeck_coefficient_with_scattering_by_density_of_states_microvolt_per_K": {"300 K": -18, "600 K": -28, "900 K": -26}, "undoped_seebeck_coefficient_by_axis_microvolt_per_K": {"a": {"300 K": 28, "600 K": 46, "900 K": 33}, "b": {"300 K": -19, "600 K": -29, "900 K": -28}, "c": {"300 K": -6, "600 K": -16, "900 K": -39}}, "undoped_conductivity_over_relaxation_time_1e18_per_ohm_m_s": {"300 K": 20, "600 K": 25, "900 K": 32}, "undoped_conductivity_over_relaxation_time_by_axis_1e18_per_ohm_m_s": {"a": {"300 K": 19, "600 K": 22, "900 K": 28}, "b": {"300 K": 29, "600 K": 35, "900 K": 42}, "c": {"300 K": 12, "600 K": 19, "900 K": 27}}, "undoped_carriers_of_each_sign_per_cm3": {"300 K": 1.1e+20, "600 K": 1.8e+20, "900 K": 3.2e+20}, "fermi_level_above_the_conduction_band_bottom_eV": {"300 K": [0.15, 0.16, 0.19, 0.39], "600 K": [0.17, 0.17, 0.19, 0.36], "900 K": [0.18, 0.18, 0.19, 0.32]}, "conductivity_mass_in_electron_masses": {"300 K": [0.28, 0.29, 0.31, 0.55], "600 K": [0.35, 0.35, 0.37, 0.59], "900 K": [0.48, 0.48, 0.49, 0.68]}, "seebeck_mass_in_electron_masses": {"300 K": [0.56, 0.56, 0.65, 1.3], "600 K": [0.71, 0.71, 0.76, 1.4], "900 K": [0.97, 0.98, 1.0, 1.4]}, "highest_power_factor_over_relaxation_time_1e10_W_per_m_K2_s": {"300 K": 7.5, "600 K": 24, "900 K": 32}, "doping_at_that_power_factor_per_cm3": {"300 K": 1e+21, "600 K": 1e+21, "900 K": 1e+21}, "seebeck_coefficient_at_that_power_factor_microvolt_per_K": {"300 K": -38, "600 K": -70, "900 K": -82}, "overlap_of_these_bands_eV": 0.33}, "ground_state": {"method": "r²SCAN", "program": "dft", "energy_above_hull_meV_per_atom": 0, "magnetic_order": "none"}, "notes_on_the_results": {"notes": ["The undoped crystal's own electrons and holes change the coefficient by 10 μV/K or more up to 10²⁰ per cm³ at 300 K, up to 10²⁰ at 600 K and up to 10²¹ at 900 K, and the second set's often at heavier doping and lower temperature too. Those values hang on the overlap, and on giving electrons and holes the same relaxation time. HSE06 gives these bands no gap.", "The bands have an overlap of 0.33 eV, against an overlap of 0.36 eV without spin–orbit coupling. A narrow gap or an overlap can change much with the method, and these results with it.", "Within 0.3 eV of their bottom, the conduction bands have minima at the zone-boundary point k = (0.5, 0, 0.5) (one valley, shared by 2 bands). Here k is in the reciprocal axes of the conventional cell. Valleys with a barrier of under 15 meV between them count as one.", "If the real crystal has a gap, even HSE06 may leave it too narrow or closed, since the structure was relaxed without one, which can move the bonds that set it.", "The undoped values hang on the overlap, and the coefficient above all on the assumption that electrons and holes have the same relaxation time.", "The highest power factor is sought among the dopings of 10¹⁷ to 10²¹ per cm³ that give the coefficient the carriers' own sign, and leave the Fermi level within 0.5 eV of the overlap. At 300, 600 and 900 K it is still rising at one of those limits. At 300, 600 and 900 K its coefficient is under 100 μV/K in size, so the carriers' own conduction of heat would leave a poor thermoelectric.", "The remaining notes are on the crystal's structure and ground state.", "Learned potentials relaxed some other structures of this formula and put them higher, and DFT didn't calculate them, so one may still be lower."]}, "run_times": {"this_property": ["r²SCAN+SOC single point with band energies, 6 runs (12 atoms, 280 k-points): from 40 s (bands at 46 k-points) to 93 s (bands at 173 k-points) on 16 vCPUs, summing to 5.8 min.", "BoltzTraP2, band interpolation and Boltzmann transport (12 atoms, 11 bands, 692 irreducible k-points): 19 s on 4 vCPUs (Intel Xeon).", "BoltzTraP2, band interpolation and search for valleys (12 atoms, 11 bands, 692 irreducible k-points): 16 s on 4 vCPUs (Intel Xeon).", "Together these used 96 vCPU-minutes."]}}